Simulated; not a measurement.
{"formula": "Ca2Pd3ZnSn4", "space_group": "P-4m2", "property": "relaxed structure and formation energy", "method": {"name": "r²SCAN", "program": "dft", "known_error": "On alloys and other crystals with few anions or none in our tests, it missed measured formation enthalpies by 0.05 eV per atom and volumes by 1.5% on average. Its competing phases and elements may have used any of our builds. Put on one zero, their energies agreed within 0.13 meV per atom in nine of ten, but about one magnetic run in fifty ended in another state."}, "notes": ["A learned potential took the relaxation's first steps, and DFT finished it. No distortion of lower symmetry was looked for, except any that an order of spins or orbitals brings, so the crystal may be unstable against one.", "The values with spin–orbit coupling rest on a further run, with no atom moved. All the others leave it out.", "The hull is built from a list of measured and predicted phases of these elements, in the same method. Most of those were relaxed by a learned potential and then loosely by DFT, which in a few left the potential's cell as it was.", "In our tests the cohesive energies of 22 transition metals missed by 0.4 eV per atom on average, and a compound carries its elements' errors in proportion.", "The states at the Fermi level are averaged over about 0.1 eV.", "A label such as Pd1 counts that element's sites, in the structure's order.", "Our list of phases has no other structure of this formula, so none was compared.", "r²SCAN puts grey tin, the reference for Sn, about 0.1 eV per atom too far below white tin, the metal (against the real difference in Mehl et al., arXiv:2010.07168). So a metal's formation energy can be about 0.1 eV too high for each Sn atom, as our fit to measured intermetallics also finds, with a wide scatter. That changes its energy above the hull only where elemental Sn is a competing phase."], "values": {"formation_energy_eV_per_atom": -0.608, "energy_above_hull_meV_per_atom": 59, "cohesive_energy_eV_per_atom": 3.71, "band_gap_eV": 0.0, "states_at_fermi_level_per_eV_per_atom": 0.42, "unenhanced_sommerfeld_coefficient_mJ_per_K2_per_mol_of_atoms": 0.99, "density_g_per_cm3": 6.99, "volume_Å3_per_atom": 22.32, "magnetic_order": "none", "formation_energy_with_spin_orbit_eV_per_atom": -0.605, "band_gap_with_spin_orbit_eV": 0.0, "states_at_fermi_level_with_spin_orbit_per_eV_per_atom": 0.42, "dimensions_of_bonding": 3, "is_polar": false, "nearest_neighbours_Å": {"Pd–Sn": 2.61, "Zn–Sn": 2.69, "Ca–Sn": 3.38}, "neighbours": {"Ca": "8 Sn (4 at 3.38 and 4 at 3.64 Å), 6 Pd (4 at 3.43 and 2 at 3.54 Å) and 2 Zn at 3.54 Å [1 more Sn at 4.27 Å]", "Pd1": "4 Sn at 2.69 Å, 4 Zn at 3.15 Å and 4 Ca at 3.54 Å", "Pd2": "5 Sn (1 at 2.61 and 4 at 2.69 Å) and 4 Ca at 3.43 Å", "Zn": "4 Sn at 2.69 Å, 4 Pd at 3.15 Å and 4 Ca at 3.54 Å", "Sn1 and Sn2": "4 Pd at 2.69 Å, 4 Sn at 3.15 Å and 4 Ca at 3.64 Å [distorted cuboctahedron]", "Sn3": "3 Pd (1 at 2.61 and 2 at 2.69 Å), 2 Zn at 2.69 Å and 4 Ca at 3.38 Å"}, "lowest_mixture_of_other_formulas": [{"formula": "CaPdSn2", "space_group": "Cmcm", "share_of_atoms": 0.8, "formation_energy_eV_per_atom": -0.685, "structure_is_from": "the Materials Project"}, {"formula": "PdZn", "space_group": "P4/mmm", "share_of_atoms": 0.2, "formation_energy_eV_per_atom": -0.596, "structure_is_from": "the Materials Project"}], "energy_above_that_mixture_meV_per_atom": 59}, "structure": {"cell": {"a": 4.45, "c": 11.272}, "sites": [["Ca", "2g", 0, 0.5, 0.2445], ["Pd", "1a", 0, 0, 0], ["Pd", "2g", 0, 0.5, 0.6341], ["Zn", "1b", 0.5, 0.5, 0], ["Sn", "1c", 0.5, 0.5, 0.5], ["Sn", "1d", 0, 0, 0.5], ["Sn", "2g", 0, 0.5, 0.866]], "relaxed_in": "r²SCAN", "before_relaxation": {"source": "a calculated one from the Alexandria database", "space_group": "P-4m2", "cell": {"a": 4.437, "c": 11.577}, "sites": [["Ca", "2g", 0, 0.5, 0.2458], ["Pd", "1a", 0, 0, 0], ["Pd", "2g", 0, 0.5, 0.6373], ["Zn", "1b", 0.5, 0.5, 0], ["Sn", "1c", 0.5, 0.5, 0.5], ["Sn", "1d", 0, 0, 0.5], ["Sn", "2g", 0, 0.5, 0.8645]]}}, "notes_on_the_results": {"notes": ["The formation energy is relative to fcc Ca, fcc Pd (ferromagnetic in r²SCAN, unlike the real metal; the moments lower that metal by about 10 meV per Pd atom), hcp Zn and grey Sn.", "No lower state came from starting with parallel spins."]}, "run_times": {"relaxation_and_ground_state": ["The learned potential PET-MAD, first guess at the structure, which DFT may not use (10 atoms): 12 s on 4 vCPUs (AMD EPYC).", "r²SCAN single point, 5 runs (10 atoms): from 15 s (144 k-points, light settings) to 51 s (144 k-points, spin-polarised, light settings) on 4 vCPUs (Intel Xeon), summing to 2.5 min.", "r²SCAN relaxation (10 atoms, 196 k-points, 4 steps): 14 s on 16 vCPUs (Intel Xeon).", "r²SCAN single point with band energies (10 atoms, 196 k-points, bands at 121 k-points): 33 s on 16 vCPUs (Intel Xeon).", "r²SCAN single point with density of states (10 atoms, 147 k-points, 1,176-point k-mesh for the density of states): 12 s on 16 vCPUs (Intel Xeon).", "r²SCAN+SOC single point with density of states (10 atoms, 147 k-points, 1,176-point k-mesh for the density of states): 2.3 min on 16 vCPUs (Intel Xeon).", "Together these used 64 vCPU-minutes."]}}